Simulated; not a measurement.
{"formula": "ErAu", "space_group": "Pm-3m", "property": "an error bar on a formation energy", "method": {"name": "BEEF-vdW's ensemble, starting from the crystal as relaxed in r²SCAN", "program": "VASP 6.6.1", "settings": {"compare": "elements"}, "run_in": "BEEF-vdW", "as_run": ["Energies in BEEF-vdW, by VASP. Each spread is one standard deviation over its ensemble of functionals, with the structures and densities held.", "The crystal was relaxed again in BEEF-vdW, and its volume grew by 4.4%."], "by_quantity": ["formation energy: BEEF-vdW, with its ensemble's spread"], "in_general": "The crystal, its elements and competing phases are relaxed in BEEF-vdW, a trained functional with an ensemble of variants (Wellendorff et al., 2012). Of our 124 nonmagnetic compounds, 65% had a measured enthalpy within one spread. BEEF-vdW's formation enthalpies were 0.18 eV per atom too shallow for insulators, 0.12 for carbides, nitrides and borides, and about right for intermetallics. The spread misses errors that all variants share, as in NiO. VASP gives the energies, their parts, forces and stresses, and ASE makes the ensemble's members from the parts. Our own scripts step the structures to their minima, take differences between phases, and work out the members' spread and shares.", "caveats": ["Our PAW files hold the 4f electrons of Er in the core, as those of a trivalent ion, so its 4f moments and levels are left out unless a method treats that shell by name."]}, "notes": ["Energies in BEEF-vdW, by VASP. Each spread is one standard deviation over its ensemble of functionals, with the structures and densities held.", "It wasn't set against any competing phase."], "values": {"formation_energy_in_BEEF-vdW_in_eV_per_atom": -0.849, "spread_of_the_formation_energy_over_BEEF-vdW's_ensemble_in_eV_per_atom": 0.152}, "structure": {"cell": {"a": 3.536}, "sites": [["Er", "1a", 0, 0, 0], ["Au", "1b", 0.5, 0.5, 0.5]], "relaxed_in": "r²SCAN", "starting_structure": "a measured one from the Crystallography Open Database"}, "notes_on_the_results": {"notes": ["The crystal was relaxed again in BEEF-vdW, and its volume grew by 4.4%.", "Formation energy: −0.849 eV per atom, with a spread of 0.152, from hcp Er (space group P6_3/mmc) and fcc Au (space group Fm-3m)."], "on_the_method": {"uncertainty_of_the_calculation": {"formation energy": "0.15 eV per atom"}}}, "run_times": {"this_calculation": ["VASP, BEEF-vdW single point (2 atoms, 5×5×5 k-mesh, light settings): 15 s on 16 vCPUs (AMD EPYC).", "The learned potential PET-OMat, finite-difference Hessian to precondition DFT's relaxation, 2 runs (2 atoms): 8 to 9 s each on 4 vCPUs (Intel Xeon).", "VASP, BEEF-vdW relaxation, 2 runs (2 atoms, 3 steps): 47 s (11×11×11 k-mesh) and 75 s (2,916 k-points) on 16 vCPUs (AMD EPYC).", "VASP, BEEF-vdW single point with its error ensemble, 3 runs: from 13 s (1 atom, 18×18×18 k-mesh) to 33 s (2 atoms, 2,250 k-points) on 16 vCPUs (AMD EPYC), summing to 74 s.", "Together these used 57 vCPU-minutes."]}}